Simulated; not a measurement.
{"formula": "Mg2Pd4Sn3", "space_group": "C2/m", "property": "band gap", "method": {"name": "HSE06, without phonons or spin–orbit coupling", "program": "dft", "known_error": "In our tests HSE06 closed several narrow gaps, of up to 0.3 eV, and an optical one of 0.75 eV. A zero can also be false where the real crystal has a lower symmetry."}, "structure": {"cell": {"a": 7.924, "b": 4.556, "c": 9.528, "beta": 105.62}, "sites": [["Mg", "4i", 0.4008, 0, 0.1998], ["Pd", "4i", 0.1011, 0, 0.3023], ["Pd", "4i", 0.2957, 0, 0.8918], ["Sn", "2a", 0, 0, 0], ["Sn", "4i", 0.1988, 0, 0.5969]], "relaxed_in": "r²SCAN", "starting_structure": "a calculated one from the Alexandria database"}, "values": {"band_gap_eV": 0.0, "band_gap_with_spin_orbit_eV": null}, "ground_state": {"method": "r²SCAN", "program": "dft", "energy_above_hull_meV_per_atom": 22, "band_gap_eV": 0.0, "band_gap_with_spin_orbit_eV": 0.0, "magnetic_order": "none"}, "notes_on_the_results": {"notes": ["HSE06 with spin–orbit coupling wasn't run, since so plain a metal would have no gap with it either.", "The remaining notes are on the crystal's structure and ground state.", "The crystal's structure is within 0.1 Å of space group R-3m."]}, "run_times": {"this_property": ["HSE06 single point with band energies (9 atoms, 100 k-points, bands at 9 k-points): 26 s on 16 vCPUs (AMD EPYC)."]}}